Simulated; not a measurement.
{"film": "Ir", "face": "Ir(111)", "precursor": "Ir(EtCp)(CO)2", "co_reactants": ["H2"], "abbreviations": {"EtCpH": "1-ethylcyclopentadiene, C7H10", "EtCp": "ethylcyclopentadienyl, C7H9"}, "about": "A calculated cycle of thermal atomic layer deposition (ALD), in growth on one face of the film itself, so it says nothing of nucleation on another material. Its values are calculated, and use a measurement only where they say so. The precursor and the process may never have been tried, and volatility wasn't calculated. * marks an adsorbed species, (g) a gas and (s) a solid. Formulas show which atoms are joined, and no multiple bonds.", "caveat": "In rev-vdW-DF2's tests of this slab with Cl, CO and an adatom, a finer k-mesh than the energies' moved an energy of adsorption by up to 0.02 eV (1.0%), a wider cell (where the site was the same) by 0.05 eV (2.3%), and more held layers by 0.06 eV (2.9%), where the percentages are of those energies' mean size.", "series": ["Thermal ALD on Ir(111) with H2, in which the metal's precursor changes", "Thermal ALD on Ir(111) from Ir(EtCp)(CO)2, in which the co-reactant changes", "Thermal ALD from Ir(EtCp)(CO)2 and H2, in which the film or its face changes"], "conditions": "Ir(EtCp)(CO)2 at 10 Pa for 2 s, then H2 at 100 Pa for 10 s, each followed by 5 s in vacuum.", "method": {"slab": "The slab was cut from the crystal at rev-vdW-DF2's lattice (a = 3.859 Å), and is 11.1 Å thick, with its lowest 67% of atoms held.", "dft": "Plane-wave PAW DFT in our DFT code. Each adsorbed fragment and each step was calculated alone on a slab about 11 to 14 Å wide. Learned potentials proposed poses and paths, and rev-vdW-DF2 gave the structures and the adsorbates' harmonic vibrations. r²SCAN+rVV10, optB88-vdW and RPBE are single points on those. optB88-vdW is close kin to rev-vdW-DF2, so their agreement shows little. RPBE has no dispersion, and can leave a molecule unbound on those structures, which acts as a false barrier to its landing, so its kinetics means little for bulky precursors.", "network": "The steps were listed by rule: the loss of each ligand, the scissions of small fragments, chosen transfers of H and of ligands, and the ways to volatile products. A step outside that list may be faster. A metal complex or silane that any of our cycles doses is taken only in the pose in which it lands, even where a step makes it on the face. Some have a form that is lower by 0.2 to about 2 eV, so such a step can be far too slow. A larger ligand breaks down only by the one or two routes that a rough search with the learned potential PET-MAD found easiest, and takes H in one order. That choice matters: for one Ru precursor, adding other cycles' carbon fragments cut the growth 7 to 600 times, and the precursor's own deposition thousands of times.", "rates": "Harmonic transition-state theory, on the adsorbates' own modes less a saddle's lowest, with those under 50 cm⁻¹ raised to that, and ideal gases with their full entropy. There's no tunnelling, and equivalent paths count once. Diffusion and a molecule's landing in its adsorbed state are assumed to have no barrier. An atom joins or leaves a solid, with no barrier, as a bare adatom. On a flat face a lone one usually lies well above the solid, so the last ligand may leave more easily at a real step or island. A metal atom can also do so with one of the face's O, as at a kink, and in a further run with one halogen. Either can give etching, which may or may not be real. Where DFT's layers of a compound film's own elements, or of Al or Zn, gather into islands, atoms also pass straight between those and the solids, which can speed etching as well as growth, though a step's values are a lone adatom's. Other atoms first have to leave theirs.", "simulation": "Our own mean-field rate equations, with 15 sites a nm² and nothing fitted to measurements, ran from the clean face for up to 100 cycles. Residues can go on building up for thousands, so even a growth that isn't marked as still changing may later fall, or stop. By-products never return, one with a metal, Si or B but no C or H leaves no faster than its vapour pressure in that functional allows (where it isn't also a reactant, and the calculated solids and 100 Pa of O2 can make it up; RPBE's is often many powers of ten above the others', and can give false etching), and the face keeps its structure. In a cycle, residues stay on top and block the face, and a solid that their chemical potentials favour is only noted. The precursor was also run by itself, on the steps that all its cycles on this face share, and once more with its metal's carbides, nitrides, oxides and phosphides free to grow and one atomic layer of the film within reach. Any carbon of its own can also become graphite, with no barrier, in a third such run, and in no other. In those three its own O, and its N except on a nitride, are crowded as its other fragments are. No other solid has a surface of its own, so the model can miss the growth of an oxide that ends a real window. The cycles ended sooner only where they repeated exactly, or were very slow to integrate. Any others are marked as still changing if their deposit varied by over 5% plus 0.005 atoms a nm² in the last 30, unless they swing. A swing's mean can depend on the time steps. Bare foreign adatoms that are under 1e-20 a site name no solid, unless the face also holds islands of them, or bare carbon chains.", "crowding": "A fragment's binding weakens as in DFT's layers of it, or of one with the same two or more atoms other than H, and steeply beyond the densest, which a small cell can make too sharp for a large ligand. Any other, and NH3, is raised by the layer's spreading pressure times its van der Waals footprint, and if it's volatile by at most its binding. Any attraction in DFT's layers is left out, unless single atoms gather into islands. A gas with a calculated vapour pressure counts as volatile above 1e-4 Pa, a sharp switch that can itself start or stop the growth. Only this cycle's own layers lend their curves, so another cycle on this face may crowd the same fragment differently. A molecule that may lie on top of the layer takes almost no room, so one that evaporates slowly can pile up past a layer. A metal complex's saddle is raised as its reactants are, and any other by the mean of its two sides. There are no hydrogen bonds between unlike species, so NH3 and H2O are hindered too much. In 5678 of our rev-vdW-DF2 calculations of a fragment or a saddle in a layer of another, made after this rule was chosen, the mean rise was 0.52 eV, and 0.80 eV by this rule, whose mean error was 0.50 eV (77% of the rises' mean size). 40% of those layers were of O, CO, Cl or F, and 75% on pure metals. A full layer can jam, since a step's products need their whole size in it, which can give a false lack of growth. Growth can be very sensitive to those sizes: making one residue 7% smaller cut one cycle's a hundredfold, and giving fragments that differ only in H their own sizes, in place of one, moved some onsets by over 200 K, in several functionals alike. The model also assumes that H crowds only H, that bare metal atoms crowd only each other, that a co-reactant's own O, N, halogen, Si, B, Al or Zn species crowd only each other (but for O beside a halide or oxide precursor), and that all the rest crowd each other. In DFT's layers those groups do crowd each other. The assumption stands in for a real layer's defects and for reactions on top of it, so the groups' amounts can add up to more than a real face holds. One further run has a single group. Where a layer was calculated in two cells, and its lone fragment binds more strongly in the wider one than in the narrower, that gain counts as part of the crowding here, also for the fragments that take its curve, and so isn't in the printed steps."}, "checks_against_measurements": ["This model missed our pass mark against published processes (70% of each outcome right, and temperatures within 50 K, better than guessing their median and 75% in order). So did an earlier version, whose cases guided its changes. It ran at its own doses, on flat faces, and is fitted to no case, but wasn't built blind to any. Growth counted, self-limited or not, at any temperature that the paper tried, unless one foreign solid stayed favoured. The figures are rev-vdW-DF2's. Its new cases are too few for a pass. Of 6 processes that grew the metal, it grew it in 3, but all of those are just old cases with one more dose. In 6 that grew an oxide or a nitride, it grew no metal, but nothing else either. For 7 precursors, its temperatures of decomposition were a mean 219 K from the published ones (42% of the absolute temperature; +162 K with its sign), or 120 K (23%; +40 K) if their carbon can become graphite, against 85 K for guessing their median. Many of the published ones are only upper bounds, and one is disputed. On the old cases, which are no test of the changes, it grew the metal in 19 of the 24 that did (RPBE in 4, and rev-vdW-DF2 in 2 if every adsorbate crowds every other), and wrongly in 3 of the 11 that didn't. It was off by 78 K (16%; +58 K) in 18 lowest reported temperatures of growth, against 47 K for guessing, and by 267 K (50%; +255 K) in 8 of decomposition, or 126 K (24%; +37 K) with graphite, against 86 K. Temperatures outside 50 to 650 °C count as those ends, and without graphite 9 of the 15 precursors didn't decompose below 650 °C. Most of the processes that grew the metal burn the ligands of Ru, Rh or Ir, and none confirms the model's growth from a chloride, or of a silicide or an aluminide.", "Against the tabulated enthalpies of 26 whole reactions of 12 precursors (halides, carbonyls and RuO₄), for each molecule of precursor, the mean absolute error was 1.57 eV (47% of the mean size) in rev-vdW-DF2, 1.59 (47%) in r²SCAN+rVV10, 1.94 (57%) in optB88-vdW and 1.76 (52%) in RPBE. Every one was too far uphill in every method, so the methods' spread doesn't show this error. VASP repeated three of them in all but RPBE, and was a further 0.05 to 0.36 eV uphill (2% to 13% of the error). In rev-vdW-DF2, 93 differences between them of over 0.3 eV (5.1 on average) were 15% off, and 95% had the right sign. So rev-vdW-DF2 missed our pass mark (0.5 eV and 15%). For 3 that burn two precursors' ligands, the mean absolute error was 5.53 eV (8.9% of the mean size) in rev-vdW-DF2, 4.46 (7.1%) in r²SCAN+rVV10, 5.67 (9.1%) in optB88-vdW and 4.88 (7.8%) in RPBE. So rev-vdW-DF2 missed our pass mark (the same).", "Against 15 barriers of small molecules on Ru, Rh, Ir and NiAl, derived from measurements (three are those of functionals that match molecular beams, one of them RPBE), the mean absolute error was 0.41 eV (46% of the mean size) in rev-vdW-DF2, 0.50 (55%) in r²SCAN+rVV10, 0.35 (39%) in optB88-vdW and 0.16 (18%) in RPBE. On average rev-vdW-DF2 put the 7 from the gas 0.56 eV (77%) too low, the 5 splittings on the surface 0.29 eV (31%) too low and the 3 recombinations 0.28 eV (22%) too high. In rev-vdW-DF2, 29 differences between them of over 0.2 eV (0.87 on average) were 58% off, and 86% had the right sign. So rev-vdW-DF2 missed our pass mark (0.2 eV and 25%, with differences under 50% off and 85% right in sign). RPBE met it. Trends between faces are barely tested. No measured case had a halogen, a precursor or a large ligand, or was on Mo or a silicide.", "Against 9 binding energies of H, O and small molecules on Ru, Rh and Ir, derived from measurements, the mean absolute error was 0.33 eV (29% of the mean size) in rev-vdW-DF2, 0.49 (43%) in r²SCAN+rVV10, 0.33 (29%) in optB88-vdW and 0.29 (25%) in RPBE. In rev-vdW-DF2, all of them were too strong. RPBE's error is mostly that of NH₃ and two alkanes, which it binds too weakly or not at all. In rev-vdW-DF2, 7 differences between them of over 0.2 eV (0.61 on average) were 25% off, and 100% had the right sign. So rev-vdW-DF2 missed our pass mark (0.2 eV and 25%, with differences under 50% off and 85% right in sign). Trends between faces are barely tested. No measured case had a halogen, a precursor or a large ligand, or was on Mo or a compound."], "this_network": {"fragments": 70, "steps": {"with a saddle": 93, "with no saddle on their lowest proposed path": 1, "with an estimated top": 2}, "layers": 11}, "how_steps_are_given": "Each functional's list is the reaction energy and the barrier (electronic, in eV), and log10 of the rate constant per second at 200, 300 and 400 °C. All are for the bare face, and count from reactants that lie apart, so crowding changes them. A rate is the constant times each reactant's coverage, and a landing's is for one site at its dose's pressure. The bonds and the prefactor are rev-vdW-DF2's, and the prefactor goes with the electronic barrier at 300 °C. The lists of fastest steps rank only scissions, chosen transfers and desorption, and not additions or most other reverse steps, which may be faster.", "cycle": {"simulation": "rev-vdW-DF2's at 300 °C", "outcome": "self-limited growth, with solid C favoured", "its last cycle's balance for each Ir atom, to two figures, without traces but with side reactions, which an endless supply of gas can make huge": "Ir(EtCp)(CO)2(g) → Ir(s) + cyclo[C(CHCH3)CHCHCHCH](g) + 2 CO(g) + 0.5 H2(g)", "doubt": "For its gases to leave at 300 °C, the model's crowding has to weaken their binding: cyclo[C(CHCH3)CHCHCHCH]'s by at least 1.3 eV. On a real face they may stay, or react in another way.", "route": "One closed route along that cycle's net flows, for one unit of Ir. Others run beside it, so its net reaction needn't be the balance. On balance this route takes up no H2.", "net": {"reaction": "Ir(EtCp)(CO)2(g) → Ir(s) + cyclo[C(CHCH3)CHCHCHCH](g) + 2 CO(g) + 1/2 H2(g)", "electronic energy, and free energy at 200, 300 and 400 °C with each gas at 1 bar, in eV": {"rev-vdW-DF2": [2.37, 0.34, -0.03, -0.39], "r²SCAN+rVV10": [2.62, 0.59, 0.22, -0.14], "optB88-vdW": [2.28, 0.25, -0.11, -0.48], "RPBE": [2.29, 0.26, -0.11, -0.47]}, "agreement": "The functionals disagree on the sign at 300 °C, where they differ by up to 0.33 eV, or 281% of its mean size.", "by_other_methods": {"about": "Enthalpy at 298 K, partly from measurement. The gases and the solid's free atoms are in each method, in Gaussians, with rev-vdW-DF2's vibrations. The atoms condense by their elements' measured enthalpies of sublimation (CRC Handbook, 2000), and a compound forms from its elements in rev-vdW-DF2. It has no spin–orbit coupling, whose lowering of a heavy atom would put deposition further downhill. No rate or simulation uses it. Against the tabulated enthalpies of 12 reductions of gaseous halides and oxides by H₂, the mean absolute error was 0.46 eV (20% of the mean size) in ωB97M-V, 0.55 (23%) in ωB97M(2) and 0.35 (15%) in CCSD(T). So ωB97M-V missed our pass mark (0.5 eV and 15%). On the 26 reactions by which the slabs' methods were checked, the mean absolute error was 0.72 eV (21% of the mean size) in ωB97M-V, 0.85 (25%) in ωB97M(2) and 0.32 (9.4%) in CCSD(T). On the 3 that burn ligands, the mean absolute error was 1.68 eV (2.7% of the mean size) in ωB97M-V, 1.68 (2.7%) in ωB97M(2) and 0.32 (2.1%) in CCSD(T) (on the 1 that gave a value). No scored case had Rh or Ir.", "enthalpy_at_25_°C_eV": {"CCSD(T)": 2.09, "ωB97M-V": 1.91, "ωB97M(2)": 2.76}}}, "doses": [{"dose": "Ir(EtCp)(CO)2", "sum": "Ir(EtCp)(CO)2(g) → Ir(s) + cyclo[C(CHCH3)CHCHCHCH](g) + 2 CO(g) + 1/2 H2(g)", "steps": [{"step": "Ir(EtCp)(CO)2(g) → Ir(EtCp)(CO)2*", "rev-vdW-DF2": [-3.63, 0.0, 3.6, 3.6, 3.6], "r²SCAN+rVV10": [-4.21, 0.0, 3.6, 3.6, 3.6], "optB88-vdW": [-3.58, 0.0, 3.6, 3.6, 3.6], "RPBE": [-1.08, 0.0, 3.6, 3.6, 3.6]}, {"step": "Ir(EtCp)(CO)2* → Ir(EtCp)(CO)* + CO*", "rev-vdW-DF2": [-0.57, 0.19, 10.5, 10.9, 11.3], "r²SCAN+rVV10": [-0.64, 0.17, 10.7, 11.2, 11.4], "optB88-vdW": [-0.61, 0.15, 11.0, 11.3, 11.6], "RPBE": [-1.18, 0.0, 13.0, 13.1, 13.1], "bonds_at_the_saddle": "Ir–C 2.38 Å", "log10_prefactor": 12.6}, {"step": "Ir(EtCp)(CO)* → Ir(EtCp)* + CO*", "rev-vdW-DF2": [-0.27, 0.07, 12.0, 12.1, 12.2], "r²SCAN+rVV10": [-0.31, 0.04, 12.3, 12.3, 12.4], "optB88-vdW": [-0.29, 0.05, 12.1, 12.2, 12.3], "RPBE": [-0.48, 0.05, 12.2, 12.3, 12.3], "bonds_at_the_saddle": "Ir–C 2.48 Å", "log10_prefactor": 12.7}, {"step": "Ir(EtCp)* → Ir(cyclo[C(CHCH3)CHCHCHCH])* + H*", "rev-vdW-DF2": [0.16, 0.78, 5.8, 7.0, 7.9], "r²SCAN+rVV10": [0.04, 0.83, 5.3, 6.6, 7.5], "optB88-vdW": [0.23, 0.81, 5.5, 6.8, 7.7], "RPBE": [0.61, 0.95, 4.0, 5.5, 6.6], "bonds_at_the_saddle": "C–H 1.87 Å", "log10_prefactor": 13.9}, {"step": "Ir(cyclo[C(CHCH3)CHCHCHCH])* → Ir* + cyclo[C(CHCH3)CHCHCHCH]*", "rev-vdW-DF2": [-0.03, 0.7, 2.7, 4.2], "r²SCAN+rVV10": [-0.05, 1.29, -0.6, 1.7, 3.3], "optB88-vdW": [0.04, 0.7, 2.7, 4.2], "RPBE": [0.49, -5.0, -2.0, 0.2], "bonds_at_the_saddle": "Ir–C 2.68 Å", "log10_prefactor": 13.0}, {"step": "cyclo[C(CHCH3)CHCHCHCH]* → cyclo[C(CHCH3)CHCHCHCH](g)", "rev-vdW-DF2": [3.68, 3.68, -19.0, -12.3, -7.5], "r²SCAN+rVV10": [4.26, 4.26, -25.1, -17.3, -11.8], "optB88-vdW": [3.48, 3.48, -16.8, -10.5, -6.0], "RPBE": [1.67, 1.67, 2.4, 5.4, 7.5], "log10_prefactor": 20.1}, {"step": "CO* → CO(g)", "times": "2", "rev-vdW-DF2": [2.18, 2.18, -6.5, -2.7, 0.0], "r²SCAN+rVV10": [2.43, 2.43, -9.2, -4.8, -1.8], "optB88-vdW": [2.13, 2.13, -6.0, -2.3, 0.4], "RPBE": [1.8, 1.8, -2.5, 0.7, 2.9], "log10_prefactor": 16.5}, {"step": "2 H* → H2*", "times": "1/2", "rev-vdW-DF2": [0.96, 1.01, 4.0, 6.0, 7.3], "r²SCAN+rVV10": [1.18, 1.19, 2.2, 4.4, 6.0], "optB88-vdW": [0.88, 0.95, 4.7, 6.5, 7.8], "RPBE": [0.77, 0.93, 4.9, 6.7, 7.9], "bonds_at_the_saddle": "H–H 0.76 Å", "log10_prefactor": 14.9}, {"step": "H2* → H2(g)", "times": "1/2", "rev-vdW-DF2": [0.05, 0.05, 11.1, 11.0, 11.0], "r²SCAN+rVV10": [0.06, 0.06, 11.0, 10.9, 10.9], "optB88-vdW": [0.06, 0.06, 11.0, 10.9, 10.9], "RPBE": [-0.02, 0.0, 11.8, 11.6, 11.5], "log10_prefactor": 11.4}, {"step": "Ir* → Ir(s)", "reaction_energy_eV": {"rev-vdW-DF2": -1.83, "r²SCAN+rVV10": -1.93, "optB88-vdW": -1.73, "RPBE": -1.72}}]}]}, "competing_reactions": {"fastest_steps_of_each_reactant_and_ligand": {"Ir(EtCp)(CO)2*": [{"step": "Ir(EtCp)(CO)2* → Ir(EtCp)(CO)* + CO*", "values": "as above"}, {"step": "Ir(EtCp)(CO)2* → Ir(CO)2* + (EtCp)*", "rev-vdW-DF2": [-0.22, 0.39, 9.1, 9.9, 10.4], "r²SCAN+rVV10": [-0.24, 0.41, 9.0, 9.7, 10.2], "optB88-vdW": [-0.21, 0.43, 8.7, 9.5, 10.0], "RPBE": [-0.48, 0.29, 10.2, 10.7, 11.1], "bonds_at_the_saddle": "Ir–C 2.39 Å", "log10_prefactor": 13.3}, {"step": "Ir(EtCp)(CO)2* → Ir(cyclo[C(CHCH3)CHCHCHCH])(CO)2* + H*", "rev-vdW-DF2": [-0.65, 0.57, 8.7, 9.5, 10.0], "r²SCAN+rVV10": [-0.85, 0.61, 8.2, 9.1, 9.7], "optB88-vdW": [-0.53, 0.59, 8.5, 9.3, 9.9], "RPBE": [-0.44, 0.62, 8.2, 9.0, 9.7], "bonds_at_the_saddle": "C–H 1.59 Å", "log10_prefactor": 14.5}, {"step": "Ir(EtCp)(CO)2* → Ir(EtCp)(CO)2(g)", "rev-vdW-DF2": [3.63, 3.63, -19.4, -12.6, -7.9], "r²SCAN+rVV10": [4.21, 4.21, -25.5, -17.7, -12.2], "optB88-vdW": [3.58, 3.58, -18.7, -12.1, -7.4], "RPBE": [1.08, 1.08, 7.8, 9.8, 11.2], "log10_prefactor": 19.4}], "H2*": [{"step": "H2* → H2(g)", "values": "as above"}, {"step": "H2* → 2 H*", "rev-vdW-DF2": [-0.96, 0.06, 10.7, 10.8, 10.9], "r²SCAN+rVV10": [-1.18, 0.0, 11.3, 11.3, 11.3], "optB88-vdW": [-0.88, 0.07, 10.6, 10.7, 10.8], "RPBE": [-0.77, 0.16, 9.6, 9.9, 10.1], "bonds_at_the_saddle": "H–H 0.76 Å", "log10_prefactor": 11.3}], "(EtCp)*": [{"step": "(EtCp)* → cyclo[C(CHCH3)CHCHCHCH]* + H*", "rev-vdW-DF2": [-0.56, 0.42, 9.7, 10.3, 10.8], "r²SCAN+rVV10": [-0.69, 0.35, 10.5, 10.9, 11.3], "optB88-vdW": [-0.5, 0.51, 8.7, 9.5, 10.0], "RPBE": [-0.36, 0.56, 8.2, 9.0, 9.7], "bonds_at_the_saddle": "C–H 1.39 Å", "log10_prefactor": 14.0}], "CO*": [{"step": "CO* → CO(g)", "values": "as above"}, {"step": "CO* → C* + O*", "rev-vdW-DF2": [1.25, 3.12, -20.5, -14.8, -10.8], "r²SCAN+rVV10": [1.18, 3.24, -21.8, -15.9, -11.8], "optB88-vdW": [1.36, 3.23, -21.7, -15.8, -11.7], "RPBE": [1.66, 3.49, -24.5, -18.1, -13.6], "bonds_at_the_saddle": "C–O 1.82 Å", "log10_prefactor": 12.6}]}, "the_precursor_alone": {"about": "One dose and purge of the precursor on the clean face at 400 °C, in rev-vdW-DF2's simulation.", "gases_given_off_less_taken_up_per_nm2": {"CO(g)": 47, "Ir(EtCp)(CO)2(g)": -23, "cyclo[C(CHCH3)CHCHCHCH](g)": 20, "H2(g)": 19, "C2H2(g)": 0.14}, "left_on_each_nm2": {"CCHCHCCHC*": 2.3, "CCHCHC(C)CHC*": 1.0}, "one_of_its_routes": "Ir(EtCp)(CO)2(g) → Ir(s) + cyclo[C(CHCH3)CHCHCHCH](g) + 2 CO(g) + 1/2 H2(g)", "steps": [{"step": "Ir(EtCp)(CO)2(g) → Ir(EtCp)(CO)2*", "values": "as above"}, {"step": "Ir(EtCp)(CO)2* → Ir(EtCp)(CO)* + CO*", "values": "as above"}, {"step": "Ir(EtCp)(CO)* → Ir(EtCp)* + CO*", "values": "as above"}, {"step": "Ir(EtCp)* → Ir(cyclo[C(CHCH3)CHCHCHCH])* + H*", "values": "as above"}, {"step": "Ir(cyclo[C(CHCH3)CHCHCHCH])* → Ir* + cyclo[C(CHCH3)CHCHCHCH]*", "values": "as above"}, {"step": "cyclo[C(CHCH3)CHCHCHCH]* → cyclo[C(CHCH3)CHCHCHCH](g)", "values": "as above"}, {"step": "CO* → CO(g)", "times": "2", "values": "as above"}, {"step": "2 H* → H2*", "times": "1/2", "values": "as above"}, {"step": "H2* → H2(g)", "times": "1/2", "values": "as above"}, {"step": "Ir* → Ir(s)", "values": "as above"}]}, "by_thermodynamics": {"about": "Each reactant's most favourable overall reaction by itself or with the film, whatever its rate, among the calculated solids and this network's gases, by rev-vdW-DF2's free energy at 300 °C.", "Ir(EtCp)(CO)2": {"reaction": "Ir(EtCp)(CO)2(g) → Ir(s) + 23/4 C(s) + CO2(g) + 9/4 CH4(g)", "electronic energy, and free energy at 200, 300 and 400 °C with each gas at 1 bar, in eV": {"rev-vdW-DF2": [-3.76, -4.97, -5.19, -5.4], "r²SCAN+rVV10": [-3.87, -5.07, -5.3, -5.51], "optB88-vdW": [-3.78, -4.99, -5.21, -5.42], "RPBE": [-2.79, -4.0, -4.22, -4.43]}, "agreement": "The functionals agree on the sign at 300 °C, where they differ by up to 1.08 eV, or 22% of its mean size."}, "H2": "none"}, "decomposition_in_the_gas": {"method": "Single points in Gaussian bases in our DFT code, on PBE0-D3(BJ) structures, for the single steps that a search with the learned potential OrbMol-v2 found likeliest. Saddles have transition-state theory's rates, and bonds that break without one a ceiling, from rejoining at every collision. The rates are for 10 Pa of the vapour in 100 Pa of N2, and are forward ones alone, so less is lost where the products rejoin. Surfaces, chains and routes of several steps aren't counted, and can be far faster. Against 5 measured rates of silanes' and aluminium alkyls' eliminations at high pressure, the rates were off by a mean factor of 18.1 in ωB97M-V, 19.8 in PBE0-D3(BJ) and 86.0 in r²SCAN-D4. As free-energy barriers, in ωB97M-V, 8 differences between them of over 0.2 eV (0.68 on average) were 29% off, and 100% had the right sign. So ωB97M-V missed our pass mark (tenfold, with differences under 50% off and 85% right in sign). No transition metal's rate was checked, nor the slowing at low pressure. These rates aren't in the simulation.", "Ir(EtCp)(CO)2": {"fastest_at_400_°C": "Ir(EtCp)(CO)2 → Ir(EtCp)(CO) + CO", "doubts": ["Some of these results are doubtful; see the notes after them."], "log10 of a ceiling on the calculated channels' forward rate per second at 200, 300 and 400 °C": {"ωB97M-V": [-11.0, -5.8, -2.2], "PBE0-D3(BJ)": [-13.9, -8.2, -4.2], "r²SCAN-D4": [-14.0, -8.2, -4.2], "ωB97M(2)": [-13.7, -8.0, -4.0], "CCSD(T)": [-12.3, -6.9, -3.1]}, "notes_on_the_results": {"doubts": ["The fastest channel, Ir(EtCp)(CO)2 → Ir(EtCp)(CO) + CO, needs a change of spin, so its real rate may be lower by many powers of ten."]}}, "H2": {"fastest_at_400_°C": "H2 → 2 H", "log10 of a ceiling on the calculated channels' forward rate per second at 200, 300 and 400 °C": {"ωB97M-V": [-39.8, -31.6, -25.8], "PBE0-D3(BJ)": [-38.0, -30.1, -24.5], "r²SCAN-D4": [-39.4, -31.3, -25.6], "ωB97M(2)": [-39.8, -31.6, -25.8], "CCSD(T)": [-40.2, -31.9, -26.1]}}}}, "simulated_growth": {"about": "Simulated every 25 °C. Growth is the metal's atoms a nm² in the last cycle, and counts from 0.15. It's unlimited, as in chemical vapour deposition, if it's over 30 or if a dose of the precursor by itself still deposits over a quarter as much after 200 to 1,900 s of it, on the shared steps, which lack any traps or routes that this cycle's add. That deposit may then still be changing, by tenfold or more. What one reactant deposits otherwise is named at about that share, and etching is a net loss of the metal. Such rates assume an endless supply of gas. Self-limited growth needn't be saturated, since the cycle may clear the residues that stop a reactant by itself. A window is where growth is self-limited, the metal's share of the deposit is within 9 at.% of the film's, the precursor doesn't go on depositing with its residues, and no foreign solid is named. One is named only if it's favoured at the end of every dose (in unlimited growth, of the precursor's), among the elements and the incomplete set of compounds, nearly all binary, that were calculated. The face also has to hold over one atom a nm² of each of its foreign elements, even if only in whole ligands, so a solid may be favoured within a window too. Of several, the one that gains most for each of its atoms is named, though another may be more stable. Where the cycles swing, and no solid passes that test in all of them, one that passes it in over half of them is named. Wherever growth passed those tests as self-limited, up to five cycles were also run with the precursor's dose 100 times as long, and likewise with that of any co-reactant with Al or Zn. The precursor's part of a deposit is its metal, and that co-reactant's is all the rest. Unless that part was then under 4.5 atoms a nm², or under 7.5 times the usual growth, whole runs followed with the dose 10 and 100 times as long, and one that swings gives its mean. A rise from one length to the next is steep if each usual dose's length adds over 0.15 atoms a nm², and over a quarter of the usual growth. Growth doesn't count as self-limited where that part passes 45 atoms a nm² (80 for the precursor on a metal, with a co-reactant of Si or B, or with one of Al or Zn where the precursor alone deposits under 0.15) with or after a steep rise, even if it then levels off. Where the hundredfold dose gave under 45, but over 13.5 and over 22.5 times the usual growth, a dose 1,000 times as long was run too, which counts only if its own rise is steep. All those runs start from the clean face, which a longer dose can poison sooner, so a rise can be missed. The amounts are given up to 400 °C, and not for the further runs. All four functionals put every checked deposition from a halide, a carbonyl or RuO4 too far uphill, by about half of its enthalpy's mean size, so a lack of growth, or etching, may be false even where they agree.", "doubt": "At 575 °C in rev-vdW-DF2; 600 to 650 °C in r²SCAN+rVV10 the deposit rises in step with the precursor's dose, though the precursor alone deposits almost nothing. That run has only the shared steps, and may crowd the precursor's own O, N or Si differently, so either result may be false. As the precursor lands, a ligand already lets go of much of its hold on the metal, so its binding includes that, and its first barriers aren't those of the whole molecule. Whether a search finds such a form is partly chance, and can make similar precursors' binding differ by over 2 eV. The precursor's carbon has no sink in the model's main runs, so any that stays shuts the face, and limits the growth by assumption. A lack of deposition by the precursor alone, or a window's upper end, is therefore no sign that it's stable. In the other limit, if its carbon can also become graphite with no barrier, which may be too easy, the precursor alone first goes on depositing at 225 °C in rev-vdW-DF2. Only bare C atoms and chains become graphite, so any other fragments can jam the face, and delay that by over 100 K. Growth counts as self-limited at 300 to 550 °C in r²SCAN+rVV10; 100 and 150 to 200 °C in optB88-vdW, though it's unlimited at a lower temperature. Only thresholds tell the two apart, so it may still rise in step with the dose. Growth counts as self-limited at 375 to 450 °C in rev-vdW-DF2, but may not be saturated, since at up to 100 K less the deposit rises steeply with a longer dose.", "rev-vdW-DF2": {"outcomes": {"50 to 75 °C": "no growth of Ir", "100 to 175 °C": "no growth of Ir, with solid C favoured", "200 to 325 °C": "self-limited growth, with solid C favoured", "350 °C": "growth, with solid C favoured; the deposit rises steeply with a longer dose of Ir(EtCp)(CO)2, to several layers", "375 to 525 °C": "self-limited growth, with solid C favoured", "550 to 575 °C": "growth, with solid C favoured; the deposit rises steeply with a longer dose of Ir(EtCp)(CO)2, to several layers", "600 to 650 °C": "unlimited growth, with solid C favoured"}, "°C": [100, 150, 200, 250, 300, 350, 400], "Ir in a cycle": [0.11, 0.0094, 0.29, 3.1, 1.6, 6.1, 20], "Ir from the precursor alone, with no sink for its carbon": [0, 0.0062, 0.027, 0.28, 0.052, 0, 0], "Ir from the precursor alone, if its residues can form solids, and its carbon graphite, with no barrier": [0, 0.0062, 0.029, 0.74, 1.4, 2.1, 43], "atoms a nm² in a cycle with longer doses of Ir(EtCp)(CO)2": {"200 °C": {"times as long": [1, 10, 100], "Ir": [0.29, 1.3, 6.1]}, "225 °C": {"times as long": [1, 10, 100], "Ir": [1.1, 5.4, 20]}, "250 °C, where a longer dose's amounts are still changing": {"times as long": [1, 10, 100], "Ir": [3.1, 14, 31]}, "275 °C, where a longer dose's amounts are still changing": {"times as long": [1, 10, 100], "Ir": [3.4, 14, 5.2]}, "300 °C, where a longer dose's amounts are still changing": {"times as long": [1, 10, 100], "Ir": [1.6, 3.0, 3.0]}, "325 °C": {"times as long": [1, 10, 100], "Ir": [5.9, 16, 5.9]}, "350 °C": {"times as long": [1, 10, 100], "Ir": [6.1, 48, 110]}, "400 °C": {"times as long": [1, 10, 100], "Ir": [20, 63, 190]}}, "still_changing_in_the_last_cycle": "275 to 300 °C", "C left in broken ligands by its first dose": [13, 20, 20, 20, 20, 20, 21], "at_175_°C_where_the_cycles_give_no_growth": {"left_on_each_nm2": {"CCHCHC(C)CHC*": 2.9}, "most_limiting_step": "cyclo[C(CHCH3)CHCHCHCH]* → cyclo[C(CHCH3)CHCHCHCH](g), in the dose and purge of Ir(EtCp)(CO)2. Its barrier on the bare face is 3.68 eV. Made ten times faster both ways, it raises the growth a few cycles later from 0.057 to 0.12, the most of 9 tried that pile up no residue. Over the last 20 of 200 more cycles the mean growth is 0.19 with that haste, and 0.057 without."}}, "r²SCAN+rVV10": {"outcomes": {"50 to 100 °C": "no growth of Ir", "125 to 250 °C": "no growth of Ir, with solid C favoured", "275 °C": "unlimited growth, with solid C favoured", "300 °C": "self-limited growth, with solid C favoured", "325 to 550 °C": "self-limited growth", "575 to 650 °C": "growth; the deposit rises steeply with a longer dose of Ir(EtCp)(CO)2, to several layers"}, "°C": [100, 150, 200, 250, 300, 350, 400], "Ir in a cycle": [0.0086, 0, 0, 0.091, 0.27, 5.5, 15], "Ir from the precursor alone, with no sink for its carbon": [0.0088, 0, 0, 0.018, 0.029, 0.014, 0], "Ir from the precursor alone, if its residues can form solids, and its carbon graphite, with no barrier": [0.0088, 0, 0, 0.03, 0.16, 8.4, 0.91], "atoms a nm² in a cycle with longer doses of Ir(EtCp)(CO)2": {"300 °C": {"times as long": [1, 10, 100], "Ir": [0.27, 0.67, 0.94]}}, "still_changing_in_the_last_cycle": "125 and 275 °C", "C left in broken ligands by its first dose": [13, 15, 20, 20, 20, 20, 21], "at_250_°C_where_the_cycles_give_no_growth": {"left_on_each_nm2": {"CCHCHCCHC*": 1.8, "CCHCHC(C)CHC*": 1.5}, "most_limiting_step": "None was confirmed. Making CO* → CO(g) ten times faster both ways raises the growth a few cycles later from 0.092 to 0.18, the most of 13 tried that pile up no residue, but that gain fades. Over the last 20 of 200 more cycles the mean growth is 0.075 with that haste, and 0.069 without. No other step was followed so long."}}, "optB88-vdW": {"outcomes": {"50 °C": "no growth of Ir", "75 °C": "unlimited growth, with solid C favoured", "100 °C": "self-limited growth, with solid C favoured", "125 °C": "no growth of Ir, with solid C favoured", "150 to 200 °C": "self-limited growth, with solid C favoured", "225 °C": "unlimited growth, with solid C favoured", "250 °C": "growth, with solid C favoured; the deposit rises steeply with a longer dose of Ir(EtCp)(CO)2, to several layers", "275 to 650 °C": "unlimited growth, with solid C favoured"}, "°C": [100, 150, 200, 250, 300, 350, 400], "Ir in a cycle": [0.38, 0.51, 3.0, 16, 7.4, 180, 250], "Ir from the precursor alone, with no sink for its carbon": [0.026, 0.037, 0.37, 3.9, 9.9, 0, 0], "Ir from the precursor alone, if its residues can form solids, and its carbon graphite, with no barrier": [0.026, 0.037, 0.37, 4.9, 18, 210, 350], "atoms a nm² in a cycle with longer doses of Ir(EtCp)(CO)2": {"100 °C, where a longer dose's amounts are still changing": {"times as long": [1, 10, 100], "Ir": [0.38, 0.72, 0.17]}, "200 °C": {"times as long": [1, 10, 100], "Ir": [3.0, 8.6, 59]}, "250 °C, where a longer dose's amounts are still changing": {"times as long": [1, 10, 100], "Ir": [16, 120, 560]}}, "still_changing_in_the_last_cycle": "50, 100 to 125 and 250 to 275 °C", "earlier_cycles_that_did_grow_where_the_last_doesn't,_if_ten_or_more": {"125 °C": 70}, "C left in broken ligands by its first dose": [11, 17, 19, 19, 19, 20, 21], "at_50_°C_where_the_cycles_give_no_growth": {"left_on_each_nm2": {"CO*": 8.7, "H*": 1.2, "Ir(CO)2*": 0.37}, "most_limiting_step": "CO* → CO(g), in the dose and purge of Ir(EtCp)(CO)2. Its barrier on the bare face is 2.13 eV. Made ten times faster both ways, it raises the growth a few cycles later from 0.023 to 0.08, the most of 8 tried that pile up no residue. Over the last 20 of 200 more cycles the mean growth is 0.064 with that haste, and 0.024 without."}}, "RPBE": {"outcomes": {"50 to 300 °C": "no growth of Ir", "325 to 650 °C": "unlimited growth, with solid C favoured"}, "°C": [100, 150, 200, 250, 300, 350, 400], "Ir in a cycle": [0, 0, 0, 0, 0.087, 1.6, 4.9], "Ir from the precursor alone, with no sink for its carbon": [0, 0, 0, 0, 0.078, 1.1, 4.4], "Ir from the precursor alone, if its residues can form solids, and its carbon graphite, with no barrier": [0, 0, 0, 0, 0.078, 1.1, 6.2], "C left in broken ligands by its first dose": [0, 0.056, 0.37, 1.6, 5.1, 6.5, 1.2], "at_300_°C_where_the_cycles_give_no_growth": {"left_on_each_nm2": {"Ir(EtCp)*": 1.7, "Ir(cyclo[C(CHCH3)CHCHCHCH])*": 0.67}, "most_limiting_step": "Ir(cyclo[C(CHCH3)CHCHCHCH])* → Ir* + cyclo[C(CHCH3)CHCHCHCH]*, in the dose and purge of Ir(EtCp)(CO)2. Made ten times faster both ways, it raises the growth a few cycles later from 0.087 to 0.64, the most of 7 tried that pile up no residue. Over the last 20 of 200 more cycles the mean growth is 0.62 with that haste, and 0.087 without. It makes a bare adatom, which real growth may not need."}}, "rev-vdW-DF2, if every adsorbate crowds every other": {"50 to 75 °C": "no growth of Ir", "100 °C": "unlimited growth", "125 to 300 °C": "unlimited growth, with solid C favoured", "325 °C": "growth, with solid C favoured; the deposit rises steeply with a longer dose of Ir(EtCp)(CO)2, to several layers", "350 to 650 °C": "unlimited growth, with solid C favoured"}}, "one_simulated_cycle": {"about": "Cycle 100 of rev-vdW-DF2's simulation at 300 °C, on each nm². Only the largest amounts are given.", "doses": [{"dose": "Ir(EtCp)(CO)2", "gases_given_off_less_taken_up": {"CO(g)": 3.1, "Ir(EtCp)(CO)2(g)": -1.6, "cyclo[C(CHCH3)CHCHCHCH](g)": 1.6, "H2(g)": 0.78}, "left_after_its_purge": {"CCHCHC*": 4.3, "CCHCHCCHC*": 0.074}}, {"dose": "H2", "gases_given_off_less_taken_up": {}, "left_after_its_purge": {"CCHCHC*": 4.3, "CCHCHCCHC*": 0.073}}]}, "simulated_window_up_to_400_°C": {"rev-vdW-DF2": "none", "r²SCAN+rVV10": "325 to 400 °C", "optB88-vdW": "none", "RPBE": "none", "agreement": "The functionals disagree on whether there is one.", "rev-vdW-DF2, if every adsorbate crowds every other": "none", "what the precursor's own deposition leaves of each window if its carbon can also become graphite with no barrier": {"r²SCAN+rVV10": "325 and 400 °C"}, "self-limited growth, without the window's other conditions": {"rev-vdW-DF2": "200 to 325 and 375 to 400 °C", "r²SCAN+rVV10": "300 to 400 °C", "optB88-vdW": "100 and 150 to 200 °C", "RPBE": "none"}}}